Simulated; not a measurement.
{"fragment": "CHCCH", "formula": "C3H2", "face": "PtSi(011)", "about": "Part of a network of reactions for the thermal atomic layer deposition of PtSi on itself. The slab was cut from the crystal at rev-vdW-DF2's lattice (a = 5.657, b = 3.626, c = 5.967 Å), and is 8.2 Å thick, with its lowest 50% of atoms held and Si outermost. In rev-vdW-DF2 it had the lowest surface energy of 37 endings of 9 low-index faces that aren't polar, each in its smallest cell, at chemical potentials midway between those of the film's equilibria with its two neighbouring solids. In rev-vdW-DF2's tests of this slab with Cl, CO and an adatom, a finer k-mesh than the energies' moved an energy of adsorption by up to 0.02 eV (1.4%), and more held layers by 0.11 eV (9.7%), where the percentages are of those energies' mean size.", "method": "Plane-wave PAW DFT. rev-vdW-DF2 made the structures and vibrations, from starts that learned potentials proposed, and r²SCAN+rVV10, optB88-vdW and RPBE are single points on those structures. optB88-vdW is close kin to rev-vdW-DF2, so their agreement shows little, and RPBE has no dispersion, so it binds large fragments too weakly. A star marks what is adsorbed. Each fragment is alone in its cell on a clean face, where a film that grows is crowded and rough. Energies are electronic, with no zero-point energy unless they say so. The slab is Pt48Si48, with its lowest 48 atoms held, in a cell of 1.58 nm² by 25 Å, with a dipole correction. Its k-mesh is 2×2 shifted for structures and 2×2 shifted for energies, which are extrapolated from a Gaussian smearing of 0.2 eV. Each energy had a search for lower electronic states. rev-vdW-DF2's also tested for a magnet, and the other methods have spin only where it found one. Free molecules and solids were relaxed in rev-vdW-DF2 too, in cells and meshes of their own, and each method has one cutoff for them and the slab. Atoms count as bonded within 1.22 times the sum of their covalent radii plus 0.1 Å, and hollows of different stacking aren't told apart. Wavenumbers are with the slab held still, so by the reduced mass the stretch of a bond to one of its atoms is too low, by up to about half where that atom is much the lighter.", "search": "The learned potential PET-MAD relaxed 112 starts, which were made by docking it at random sites. It then tried 64 changes to the lowest. Another learned potential relaxed 144 more starts. DFT relaxed 3 of the proposed structures.", "known_errors": ["Against 9 binding energies of H, O and small molecules on Ru, Rh and Ir, derived from measurements, the mean absolute error was 0.33 eV (29% of the mean size) in rev-vdW-DF2, 0.49 (43%) in r²SCAN+rVV10, 0.33 (29%) in optB88-vdW and 0.29 (25%) in RPBE. In rev-vdW-DF2, all of them were too strong. RPBE's error is mostly that of NH₃ and two alkanes, which it binds too weakly or not at all. In rev-vdW-DF2, 7 differences between them of over 0.2 eV (0.61 on average) were 25% off, and 100% had the right sign. So rev-vdW-DF2 missed our pass mark (0.2 eV and 25%, with differences under 50% off and 85% right in sign). Trends between faces are barely tested. No measured case had a halogen, a precursor or a large ligand, or was on Mo or a compound.", "A random 75 early fragments were searched again, about three times as hard and from another seed. In rev-vdW-DF2 that found a state over 0.1 eV lower (3% of a mean formation energy) in 6 of them, by at most 0.8 eV. The larger ones among them had had about 50 to 65 starts on PET-MAD, where later ones have 112."], "formation_energy_eV": {"reaction": "3 CH4(g) → CHCCH* + 5 H2(g)", "rev-vdW-DF2": 3.85, "r²SCAN+rVV10": 4.08, "optB88-vdW": 3.78, "RPBE": 4.53, "range": "0.75 eV, 18% of their mean size (0.30 eV without RPBE)", "signs": "agree"}, "in_rev-vdW-DF2": {"bonded": "C to 1 Si (×2)", "bonds_to_the_slab_Å": {"C1–Si(s)": [1.9], "C4–Si(s)": [1.9]}, "own_bonds_Å": {"C1–H2": 1.09, "C1–C3": 1.32, "C3–C4": 1.31, "C4–H5": 1.09}, "bader_charge_e": -1.25, "bader_charges_e": {"C1": -0.59, "H2": 0.1, "C3": -0.27, "C4": -0.58, "H5": 0.09}, "work_function_eV": {"clean": 5.07, "with_it": 4.88}, "largest_move_of_a_slab_atom_Å": 0.11, "poses_and_their_eV_above_it_on_the_structures_mesh": [["C to 1 Si (×2)", 0.0], ["C to 1 Si (×2)", 0.17]], "structure_Å": "C1 0.00 0.00 1.65; H2 0.93 -0.32 2.13; C3 -1.19 -0.49 1.94; C4 -2.39 -0.97 1.70; H5 -3.30 -0.68 2.24; Si(s) -0.01 0.85 -0.05; Si(s) -2.42 -1.71 -0.04"}, "run_times": ["a search for a fragment's poses with the learned potential PET-MAD (101 atoms): 436 s on 16 vCPUs (AMD EPYC).", "relaxations with a learned potential, and not DFT (101 atoms): 21 s on one shared H100.", "rev-vdW-DF2 relaxation of a slab, 4 runs (96 to 101 atoms): 43 to 514 s each on 16 vCPUs (AMD EPYC, Intel Xeon).", "rev-vdW-DF2 single point on a slab, with a search for lower electronic states, 3 runs (96 to 101 atoms): 25 to 1,031 s each on 16 vCPUs (AMD EPYC, Intel Xeon).", "r²SCAN+rVV10 single point on a slab, with a search for lower electronic states, 2 runs (96 to 101 atoms): 137 to 509 s each on 16 vCPUs (AMD EPYC, Intel Xeon).", "optB88-vdW single point on a slab, with a search for lower electronic states, 2 runs (96 to 101 atoms): 42 to 186 s each on 16 vCPUs (AMD EPYC, Intel Xeon).", "RPBE single point on a slab, with a search for lower electronic states, 2 runs (96 to 101 atoms): 25 to 28 s each on 16 vCPUs (AMD EPYC).", "rev-vdW-DF2 force constants of an adsorbate by finite differences in the DFT code (101 atoms): 939 s on 16 vCPUs (Intel Xeon)."]}